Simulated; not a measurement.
{"material": "amorphous Al₅₂Zr₂₁P₁₅Sr₁₂ oxide", "family": "silicate glasses and oxynitrides", "design": {"base": "Al", "second": "Sr", "second_percent": 12, "third": "P", "third_percent": 15, "fourth": "Zr", "fourth_percent": 21, "nitrogen": 0}, "nominal_atomic_percent": {"Al": 19.29, "O": 62.89, "P": 5.57, "Sr": 4.45, "Zr": 7.79}, "method": "One cell of this glass, which learned potentials quenched from the melt and DFT then relaxed. One cell's values scatter about the glass's. Springs kept the hot anions from pairing. So fast a quench leaves more disorder than a real glass has, and the composition may really crystallise or unmix. VASP then calculated the cells in r²SCAN+rVV10 at one k-point, without spin. A cell counts as relaxed if no force is over 0.15 eV/Å. A learned potential proposes how the ions follow a strain or a field, and directions in which it slides are pinned. That can leave one cell's modulus a fifth too high. The moduli are Voigt's averages, an upper bound. Neighbours are counted within 1.32 times the cation's usual distance to its three nearest anions, and their means are over the cations. The mean bond length averages each kind of bond's median. The formation energy is from the elements' crystals and molecules, whose runs had their own cutoff and k-meshes, with no correction. The electrons' responses are plain r²SCAN's. The spectrum is of independent electrons on a finer mesh, with the empty bands raised by HSE06's shift. Tauc's line is fitted where α is 30,000 to 200,000 per cm, and no gap is given where it ends well below the cells' lowest transitions. The index is at 633 nm, from ε∞ in a finite field, with that spectrum's dispersion.", "check_against_measurements": {"summary": "Against measurements on dense films and bulk glasses of oxides and oxynitrides, this method's mean error, and its root-mean-square error in a change, were: density 1% low and 5% (45 cases); Young's modulus 18% low and 21% (29 cases); index 1% high and 3% (34 cases); dielectric constant κ 3% low and 37% (76 cases); Tauc gap 13% low and 23% (31 cases, and 1 with no value). Over amorphous materials of all sorts, they were 1% high and 2% for 50 bond lengths, and 1% high and 13% for 53 coordination numbers. No formation energy or thermal conductivity was compared.", "properties": {"density": {"bar": "met", "least_change_taken_as_resolved": "12%"}, "Young's modulus": {"bar": "missed, with an error in a change of 21% (23% among films), against a bar of 11% and 64% for predicting no change", "least_change_taken_as_resolved": "26%"}, "refractive index": {"bar": "missed, with an error in a change of 4.1% among films, against a bar of 3.5% and 19% for predicting no change", "least_change_taken_as_resolved": "7%"}, "dielectric constant κ": {"bar": "missed, with an error in a change of 37% (45% among films), against a bar of 15% and 90% for predicting no change", "least_change_taken_as_resolved": "45%"}, "Tauc gap": {"bar": "missed, with an error in a change of 23%, against a bar of 9% and 39% for predicting no change", "least_change_taken_as_resolved": "26%"}, "mean bond length": {"bar": "missed, with an error in a change of 2.7% among films, against a bar of 2% and 22% for predicting no change", "least_change_taken_as_resolved": "4%"}, "mean coordination number": {"bar": "missed, with an error in a change of 13% (15% among films), against a bar of 10% and 69% for predicting no change", "least_change_taken_as_resolved": "17%"}}}, "atoms_in_the_cell": {"Al": 20, "O": 65, "P": 6, "Sr": 4, "Zr": 8}, "density_g_per_cm3": 3.53, "youngs_modulus_gpa": 85.54, "mean_coordination": 4.842, "mean_bond_length_angstrom": 1.957, "formation_energy_ev_per_atom": -3.204, "static_dielectric_constant": 9.382, "refractive_index": 1.717, "tauc_gap_ev": 5.747, "bulk_modulus_gpa": 65.557, "shear_modulus_gpa": 33.348, "electronic_dielectric_constant": 2.891, "hse06_gap_between_levels_at_gamma_ev": 5.565, "failures": [], "structure_from_the_learned_potential": {"cubic_cell_side_angstrom": 11.004, "positions_angstrom": {"Al": [[4.183, 7.628, 7.307], [9.937, 2.229, 5.947], [4.92, 9.655, 5.32], [10.832, 4.89, 5.076], [0.544, 0.362, 6.797], [0.306, 8.625, 5.067], [1.872, 2.775, 7.89], [10.488, 6.387, 2.055], [8.767, 0.636, 8.367], [1.747, 6.256, 3.846], [6.651, 0.77, 4.83], [7.333, 2.789, 10.265], [8.532, 5.563, 0.365], [2.55, 5.534, 6.778], [4.896, 4.102, 0.975], [0.782, 0.428, 9.561], [1.957, 3.155, 10.981], [4.311, 2.344, 5.855], [3.72, 0.458, 7.953], [7.043, 2.872, 7.236]], "O": [[0.884, 2.648, 1.276], [10.841, 0.709, 0.083], [6.496, 9.475, 10.17], [9.1, 9.159, 10.267], [10.816, 6.079, 3.809], [7.53, 6.894, 10.608], [10.494, 0.261, 8.321], [9.988, 9.291, 4.171], [1.615, 4.877, 10.746], [1.634, 7.972, 4.148], [6.563, 10.045, 4.832], [9.983, 5.369, 6.578], [6.105, 2.784, 0.57], [1.575, 5.165, 5.313], [3.51, 5.846, 3.692], [5.023, 7.193, 10.563], [4.453, 10.733, 6.596], [0.447, 0.438, 2.485], [8.795, 5.695, 2.118], [1.45, 2.213, 9.569], [2.136, 7.362, 0.21], [8.848, 6.897, 8.109], [8.546, 4.043, 10.536], [4.313, 5.794, 7.09], [3.655, 5.462, 0.991], [3.199, 1.524, 4.731], [1.133, 9.71, 10.022], [7.962, 10.18, 7.853], [6.439, 2.797, 8.808], [4.284, 3.978, 5.174], [3.64, 2.952, 0.283], [5.396, 1.252, 3.647], [3.484, 2.197, 7.409], [6.046, 1.955, 6.062], [1.942, 0.149, 8.07], [10.847, 8.115, 1.728], [8.143, 6.973, 5.721], [4.376, 0.315, 9.585], [5.936, 5.631, 4.291], [3.549, 8.82, 8.517], [7.146, 4.503, 6.676], [9.559, 1.843, 1.936], [8.545, 10.157, 2.136], [6.241, 0.254, 1.091], [1.002, 9.724, 6.275], [1.819, 4.489, 7.939], [4.811, 7.98, 5.689], [6.035, 7.596, 7.887], [3.873, 10.247, 3.909], [8.223, 1.16, 10.018], [1.386, 5.831, 2.02], [10.428, 0.633, 5.422], [0.386, 7.416, 8.959], [0.553, 2.233, 6.862], [6.299, 7.794, 1.64], [8.163, 1.378, 4.286], [6.227, 5.355, 0.841], [8.659, 2.047, 7.208], [3.77, 10.056, 0.753], [2.371, 7.282, 7.009], [10.197, 6.223, 0.14], [4.961, 3.936, 2.776], [9.945, 3.459, 4.739], [10.454, 7.755, 6.361], [3.339, 1.067, 2.251]], "P": [[4.629, 4.861, 3.949], [9.341, 6.773, 6.666], [6.202, 6.863, 0.468], [10.946, 1.455, 1.415], [3.933, 0.767, 3.613], [2.259, 5.932, 0.699]], "Sr": [[7.778, 8.185, 3.505], [7.932, 3.527, 3.017], [2.005, 9.411, 2.234], [10.663, 5.044, 9.068]], "Zr": [[1.5, 8.767, 8.063], [9.618, 0.128, 3.56], [4.599, 1.062, 0.499], [7.622, 8.516, 8.777], [7.888, 10.574, 0.335], [4.506, 9.171, 10.258], [6.195, 6.107, 6.332], [10.826, 8.23, 10.737]]}}, "structure_relaxed_by_dft": {"cubic_cell_side_angstrom": 11.021, "positions_angstrom": {"Al": [[4.195, 7.64, 7.324], [9.968, 2.232, 5.965], [4.923, 9.663, 5.338], [10.857, 4.884, 5.078], [0.547, 0.355, 6.815], [0.297, 8.637, 5.08], [1.88, 2.779, 7.909], [10.501, 6.396, 2.055], [8.788, 0.639, 8.385], [1.746, 6.264, 3.847], [6.658, 0.778, 4.835], [7.344, 2.79, 10.28], [8.547, 5.579, 0.36], [2.556, 5.542, 6.796], [4.901, 4.12, 0.976], [0.791, 0.424, 9.579], [1.955, 3.155, 11.002], [4.316, 2.373, 5.859], [3.726, 0.462, 7.967], [7.057, 2.872, 7.24]], "O": [[0.878, 2.641, 1.273], [10.87, 0.699, 0.083], [6.512, 9.5, 10.188], [9.122, 9.172, 10.286], [10.836, 6.067, 3.804], [7.54, 6.909, 10.619], [10.516, 0.267, 8.342], [9.992, 9.305, 4.191], [1.61, 4.876, 10.77], [1.622, 7.982, 4.153], [6.56, 10.071, 4.84], [10.002, 5.374, 6.578], [6.111, 2.8, 0.566], [1.58, 5.181, 5.326], [3.506, 5.859, 3.692], [5.034, 7.219, 10.577], [4.455, 10.717, 6.63], [0.44, 0.435, 2.489], [8.804, 5.712, 2.117], [1.472, 2.202, 9.588], [2.122, 7.358, 0.196], [8.858, 6.903, 8.104], [8.55, 4.054, 10.553], [4.319, 5.798, 7.115], [3.658, 5.478, 0.979], [3.212, 1.534, 4.741], [1.153, 9.724, 10.04], [7.997, 10.191, 7.868], [6.46, 2.801, 8.816], [4.282, 3.996, 5.172], [3.64, 2.957, 0.301], [5.404, 1.252, 3.653], [3.488, 2.196, 7.413], [6.048, 1.962, 6.068], [1.949, 0.142, 8.084], [10.86, 8.124, 1.729], [8.157, 6.965, 5.719], [4.374, 0.324, 9.606], [5.929, 5.65, 4.306], [3.554, 8.808, 8.541], [7.159, 4.499, 6.669], [9.57, 1.833, 1.919], [8.552, 10.169, 2.151], [6.271, 0.288, 1.092], [0.995, 9.731, 6.294], [1.821, 4.494, 7.954], [4.824, 7.984, 5.699], [6.051, 7.608, 7.898], [3.874, 10.273, 3.932], [8.238, 1.164, 10.034], [1.391, 5.844, 2.02], [10.446, 0.63, 5.44], [0.369, 7.434, 8.965], [0.559, 2.232, 6.884], [6.317, 7.81, 1.63], [8.168, 1.384, 4.279], [6.228, 5.375, 0.833], [8.675, 2.042, 7.214], [3.781, 10.084, 0.756], [2.375, 7.289, 7.013], [10.215, 6.235, 0.139], [4.964, 3.962, 2.777], [9.975, 3.45, 4.744], [10.463, 7.755, 6.359], [3.35, 1.065, 2.266]], "P": [[4.629, 4.882, 3.95], [9.353, 6.774, 6.665], [6.211, 6.88, 0.46], [10.961, 1.446, 1.413], [3.942, 0.773, 3.627], [2.257, 5.936, 0.697]], "Sr": [[7.772, 8.211, 3.512], [7.943, 3.527, 3.0], [2.026, 9.432, 2.25], [10.68, 5.065, 9.079]], "Zr": [[1.504, 8.774, 8.074], [9.629, 0.128, 3.578], [4.606, 1.076, 0.507], [7.648, 8.532, 8.801], [7.91, 10.592, 0.346], [4.516, 9.198, 10.268], [6.204, 6.116, 6.349], [10.859, 8.254, 10.759]]}}, "run_times": ["melt and quench on the learned potential PET-MAD-S 1.6 (with VASP's single points, to correct its pressure), 6 runs (99 to 103 atoms): 5,131 to 6,832 s each on 4 vCPUs (AMD EPYC, Intel Xeon).", "r²SCAN+rVV10 relaxation in VASP, 6 runs (99 to 103 atoms): 432 to 1,910 s each on 16 vCPUs (AMD EPYC).", "r²SCAN response to a field in VASP, 4 runs (99 to 103 atoms): 690 to 1,632 s each on 16 vCPUs (AMD EPYC, Intel Xeon).", "r²SCAN+rVV10 force constants in VASP, 4 runs (99 to 103 atoms): 387 to 603 s each on 16 vCPUs (AMD EPYC, Intel Xeon).", "r²SCAN+rVV10 elastic constants in VASP, 6 runs (99 to 103 atoms): 519 to 915 s each on 16 vCPUs (AMD EPYC, Intel Xeon).", "HSE06 levels in VASP, 4 runs (99 to 103 atoms): 173 to 269 s each on 16 vCPUs (AMD EPYC).", "r²SCAN optical spectrum in VASP, 4 runs (99 to 103 atoms): 541 to 881 s each on 16 vCPUs (AMD EPYC)."]}